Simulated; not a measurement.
{"formula": "ScRu2Sn", "space_group": "P4/mmm", "property": "Mössbauer parameters", "of": {"nucleus": "99Ru"}, "method": {"name": "r²SCAN", "program": "dft", "known_error": "In our tests its isomer shifts missed 11 measured ones by 0.06 mm/s on average, of a range of 1.9."}, "notes": ["The parameters are for atoms at rest. Velocities are for the γ ray of 89.4 keV. The coupling is eQVzz, for the excited level's tabulated quadrupole moment Q of +231 mb (Stone, IAEA, INDC(NDS)-0833, 2021).", "The isomer shift is against Ru metal, from the density at the nucleus by a straight line that is fitted to the measured shifts of 11 sites. Four of those are complex ions, which we calculated in salts of our own choice. We haven't compared this nucleus's calculated couplings with measured ones.", "Spin–orbit coupling is left out, which can move the gradients at and beside Sn. In our tests it moved some heavy elements' by next to nothing, and Bi's in Bi₂Se₃ by over half."], "structure": {"cell": {"a": 4.465, "c": 3.245}, "sites": [["Sc", "1a", 0, 0, 0], ["Ru", "2e", 0, 0.5, 0.5], ["Sn", "1c", 0.5, 0.5, 0]], "relaxed_in": "r²SCAN", "starting_structure": "a calculated one from the Open Quantum Materials Database"}, "values": {"sites": {"Ru": {"isomer_shift_mm_per_s": -0.53, "quadrupole_coupling_mm_per_s": -0.25, "Vzz_1e21_V_per_m2": -3.27, "asymmetry": 0.76, "Vzz_axis": "at right angles to c"}}}, "ground_state": {"method": "r²SCAN", "program": "dft", "energy_above_hull_meV_per_atom": 0, "magnetic_order": "none"}, "notes_on_the_results": {"notes": ["By Löwdin's projections, Ru's d orbitals hold 7.64 electrons, and dxy + dx²−y² − (dxz + dyz)/2 − dz² is +0.05, with z along the axis of Vzz. These counts move charge from anions to cations, so they compare only between sites with like neighbours, and to about 0.03 electron. A positive imbalance makes Vzz more positive, but uneven p orbitals, which aren't counted, often outweigh it."]}, "run_times": {"this_property": ["r²SCAN single point with electric field gradients (4 atoms, 15,876 k-points): 15 s on 16 vCPUs (AMD EPYC).", "r²SCAN single point with electric field gradients (4 atoms, 5,746 k-points): 24 s on 4 vCPUs (AMD EPYC).", "r²SCAN single point (4 atoms, 3,240 k-points): 19 s on 4 vCPUs (AMD EPYC).", "Together these used 6.9 vCPU-minutes."]}}